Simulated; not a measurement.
{"formula": "YMgInS4", "space_group": "Imma", "property": "point defect", "of": {"defect": "S vacancy", "site": ["S", "8h", 0, 0.0213, 0.2485]}, "method": {"name": "DD-RSH-CAM supercell at one k-point, with the atoms held where r²SCAN left them after a search in PBEsol, and corrected for its size", "program": "VASP 6.6.1, with our DFT code for the band gap and the permittivities, and pydefect 0.10.1 for the correction", "known_error": "Seven anion vacancies' levels were 0.2 eV from measured ones on average."}, "notes": ["Charges from +2 to 0 were calculated, in a supercell of 56 atoms whose images lie 11.0 Å apart. There, at one mean-value k-point, away from Γ, VASP relaxed nine defect structures with PBEsol, and then, with r²SCAN, the best at each charge that the defect held. A relaxation stops, often at its first step in the second functional, once it is predicted to gain under 4 meV more in the first or 8 meV in the second, and that gain is counted. One that runs out of steps may have up to 50 meV left. The size correction (after Kumagai and Oba) uses a static permittivity of 12.4 to 12.7 by axis. Of two sites it is on the one that is lowest at a charge of +2, by 0.36 eV in PBEsol. Its other charges were started only there, and on another site its levels may differ.", "Only the nearest neighbours are listed, so longer bonds may be left out.", "The remaining notes are on the crystal's structure and ground state.", "The gap in r²SCAN is typically 20 to 30% too narrow, by our tests."], "caution": "Some of these results are doubtful; see the notes after them.", "values": {"host_band_gap_eV": 2.22, "stable_charges": [2, 0], "further_charges_may_be_stable": true, "transition_levels": [{"charges": "+2/0", "above_valence_band_eV": 1.87, "below_conduction_band_eV": 0.35}]}, "structure": {"cell": {"a": 7.718, "b": 7.772, "c": 10.917}, "sites": [["Y", "4a", 0, 0, 0], ["Mg", "4c", 0.25, 0.25, 0.25], ["In", "4e", 0, 0.25, 0.6317], ["S", "8h", 0, 0.0213, 0.2485], ["S", "8i", 0.2446, 0.25, 0.0089]], "relaxed_in": "r²SCAN", "starting_structure": "a calculated one from the Alexandria database"}, "ground_state": {"method": "r²SCAN", "program": "our DFT code", "energy_above_hull_meV_per_atom": 28, "magnetic_order": "none"}, "notes_on_the_results": {"notes": ["VASP then ran DD-RSH-CAM on two of the defect's structures and on the perfect cell, with the atoms held. Those are the states that were stable in r²SCAN or might become so, and the hybrid hasn't tested any other charge. The valence-band top is the perfect cell's highest level, moved by r²SCAN's step from its k-point to the true top, and the gap of 2.2 eV is DD-RSH-CAM's by our DFT code. DD-RSH-CAM's share of exact exchange falls from 100% at short range to 18% at long range, which is the inverse of the crystal's electronic permittivity, and is half way between at 0.4 Å.", "As the Fermi level rises through the gap, the defect's charge goes from +2 to 0. (+2/0) lies 1.87 eV above the valence-band top and 0.35 eV below the conduction-band bottom. It takes more than one electron at once (negative U), and there the charge +1 lies 0.27 eV higher by a hydrogen-like estimate. No negative state was found to be stable in the gap.", "Counting from the valence-band top, the study from r²SCAN's energies, in HSE06's gap of 1.7 eV, has (+2/0) at 1.47 eV. That puts (+2/0) 0.25 eV below HSE06's conduction-band bottom.", "At a charge of +2, one In atom nearby moves 1.1 Å away from the site, and then has 3 S at 2.38 to 2.40 Å. At a charge of 0, its nearest In (at first 2.48 Å away) moves about 0.55 Å inwards, its 2 nearest Mg (at first 2.62 Å away) move about 0.35 Å outwards, and its nearest Y (at first 2.72 Å away) moves about 0.2 Å outwards.", "No run was made at a negative charge, since the search stops where PBEsol shows no level of the defect's own for more electrons, so such a state isn't ruled out."]}, "run_times": {"this_property": ["Our DFT code, r²SCAN DFPT permittivity and Born charges with their ground state (14 atoms, 4×4×4 k-mesh, 5×5×5 k-mesh for the density and further k-points of its own for the field's response): 59 s on 16 vCPUs (AMD EPYC).", "Our DFT code, RPA@r²SCAN dielectric matrix at one q-point with its ground state (14 atoms, 1 k-point, 1,366 empty bands, 150 eV screening cutoff): 19 s on 16 vCPUs (Intel Xeon).", "Our DFT code, DD-RSH-CAM single point (14 atoms, 48 k-points): 1.8 min on 16 vCPUs (Intel Xeon).", "Our DFT code, r²SCAN single point (14 atoms, 3×3×3 k-mesh): 11 s on 4 vCPUs (Intel Xeon).", "Our DFT code, HSE06 single point (14 atoms, 48 k-points): 53 s on 16 vCPUs (Intel Xeon).", "Our DFT code, r²SCAN single point with band energies (14 atoms, 4×4×4 k-mesh, bands at 4 k-points): 18 s on 4 vCPUs (Intel Xeon).", "Our DFT code, r²SCAN DFPT Γ-point phonons, permittivity and Born charges with their ground state (14 atoms, 4×4×4 k-mesh, 5×5×5 k-mesh for the density and further k-points of its own for the field's response): 68 s on 16 vCPUs (AMD EPYC).", "pydefect, finite-size charge corrections, 7 runs: 2 to 3 s each on 4 vCPUs, summing to 18 s.", "Its runs, timed or not, include those on the perfect crystal, and the semilocal search for the defect's structures."]}}